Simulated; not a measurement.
{"formula": "Sc2PdCuIn4", "space_group": "Amm2", "property": "relaxed structure and formation energy", "method": {"name": "r²SCAN", "program": "dft", "known_error": "On alloys and other crystals with few anions or none in our tests, it missed measured formation enthalpies by 0.05 eV per atom and volumes by 1.5% on average. Its competing phases and elements may have used any of our builds. Put on one zero, their energies agreed within 0.13 meV per atom in nine of ten, but about one magnetic run in fifty ended in another state."}, "notes": ["A learned potential took the relaxation's first steps, and DFT finished it. No distortion of lower symmetry was looked for, except any that an order of spins or orbitals brings, so the crystal may be unstable against one.", "The hull is built from a list of measured and predicted phases of these elements, in the same method. Most of those were relaxed by a learned potential and then loosely by DFT, which in a few left the potential's cell as it was.", "In our tests the cohesive energies of 22 transition metals missed by 0.4 eV per atom on average, and a compound carries its elements' errors in proportion.", "The states at the Fermi level are averaged over about 0.1 eV.", "A label such as Sc1 counts that element's sites, in the structure's order.", "The formation energy is relative to hcp Sc (ferromagnetic in r²SCAN, unlike the real metal; the moments lower that metal by about 40 meV per Sc atom), fcc Pd (ferromagnetic in r²SCAN, unlike the real metal; the moments lower that metal by about 10 meV per Pd atom), fcc Cu and tetragonal In.", "Our list of phases has no other structure of this formula, so none was compared."], "structure": {"cell": {"a": 7.23, "b": 4.322, "c": 10.288}, "sites": [["Sc", "2a", 0, 0, 0], ["Sc", "2b", 0.5, 0, 0.1449], ["Pd", "2a", 0, 0, 0.2804], ["Cu", "2b", 0.5, 0, 0.8635], ["In", "4c", 0.2078, 0, 0.708], ["In", "4c", 0.3, 0, 0.436]], "relaxed_in": "r²SCAN", "before_relaxation": {"source": "a calculated one from the Open Quantum Materials Database", "space_group": "Amm2", "cell": {"a": 7.176, "b": 4.4, "c": 10.432}, "sites": [["Sc", "2a", 0, 0, 0], ["Sc", "2b", 0.5, 0, 0.1475], ["Pd", "2a", 0, 0, 0.2756], ["Cu", "2b", 0.5, 0, 0.8715], ["In", "4c", 0.2108, 0, 0.7093], ["In", "4c", 0.2969, 0, 0.4378]]}}, "values": {"formation_energy_eV_per_atom": -0.489, "energy_above_hull_meV_per_atom": 43, "cohesive_energy_eV_per_atom": 3.69, "band_gap_eV": 0.0, "states_at_fermi_level_per_eV_per_atom": 0.36, "unenhanced_sommerfeld_coefficient_mJ_per_K2_per_mol_of_atoms": 0.86, "density_g_per_cm3": 7.43, "volume_Å3_per_atom": 20.09, "magnetic_order": "none", "dimensions_of_bonding": 3, "is_polar": true, "nearest_neighbours_Å": {"Cu–In": 2.65, "Pd–In": 2.7, "Sc–Pd": 2.88, "Sc–Cu": 2.9}, "neighbours": {"Sc1": "3 Pd (1 at 2.88 and 2 at 3.13 Å) and 10 In (4 at 3.13, 2 at 3.36 and 4 at 3.39 Å)", "Sc2": "3 Cu (1 at 2.90 and 2 at 3.12 Å) and 10 In (4 at 3.09, 2 at 3.33 and 4 at 3.37 Å)", "Pd": "6 In (2 at 2.70 and 4 at 2.74 Å) and 3 Sc (1 at 2.88 and 2 at 3.13 Å)", "Cu": "6 In (2 at 2.65 and 4 at 2.70 Å) and 3 Sc (1 at 2.90 and 2 at 3.12 Å)", "In1": "1 Cu at 2.65 Å, 2 Pd at 2.74 Å, 4 In (1 at 2.88, 1 at 3.01 and 2 at 3.26 Å) and 5 Sc (2 at 3.09, 1 at 3.36 and 2 at 3.39 Å)", "In2": "1 Pd at 2.70 Å, 2 Cu at 2.70 Å, 4 In (1 at 2.88, 1 at 2.89 and 2 at 3.26 Å) and 5 Sc (2 at 3.13, 1 at 3.33 and 2 at 3.37 Å)"}, "shortest_distances_of_other_pairs_Å": {"Sc–Sc": 3.91}, "lowest_mixture_of_other_formulas": [{"formula": "ScPdIn2", "space_group": "I4mm", "share_of_atoms": 0.333, "formation_energy_eV_per_atom": -0.673, "structure_is_by_analogy": true}, {"formula": "ScIn3", "space_group": "Pm-3m", "share_of_atoms": 0.292, "formation_energy_eV_per_atom": -0.396, "structure_is_from": "the Materials Project"}, {"formula": "ScCu4In", "space_group": "F-43m", "share_of_atoms": 0.188, "formation_energy_eV_per_atom": -0.3, "structure_is_from": "the Materials Project"}, {"formula": "Sc3Pd2In4", "space_group": "P-6", "share_of_atoms": 0.188, "formation_energy_eV_per_atom": -0.724, "structure_is_by_analogy": true}], "energy_above_that_mixture_meV_per_atom": 43}, "notes_on_the_results": {"notes": ["No lower state came from starting with parallel or opposed spins."]}, "run_times": {"relaxation_and_ground_state": ["The learned potential PET-MAD, first guess at the structure, which DFT may not use (8 atoms): 14 s on 4 vCPUs (Intel Xeon).", "r²SCAN single point, 8 runs (8 atoms): from 11 s (240 k-points, light settings) to 41 s (240 k-points, spin-polarised, light settings) on 4 vCPUs, summing to 3.5 min.", "r²SCAN single point, 4 runs (16 atoms, spin-polarised, light settings): from 18 s (120 k-points) to 27 s (150 k-points) on 16 vCPUs (AMD EPYC), summing to 89 s.", "r²SCAN relaxation, 2 runs (8 atoms): 12 s (240 k-points, 4 steps) and 23 s (576 k-points, 6 steps) on 16 vCPUs (AMD EPYC).", "r²SCAN single point with band energies (8 atoms, 288 k-points, bands at 244 k-points): 19 s on 16 vCPUs (AMD EPYC).", "Together these used 53 vCPU-minutes."]}}